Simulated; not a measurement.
{"formula": "Cu4CdZnSn2S8", "space_group": "P-42m", "property": "Seebeck coefficient against doping and temperature", "of": {"carriers": "electrons"}, "method": {"name": "Boltzmann equation at a constant relaxation time, on HSE06's bands with spin–orbit coupling, as our own script fitted them to its levels and r²SCAN's", "program": "The DFT code and BoltzTraP2 26.3.1", "known_error": "In our tests on 16 doped crystals with gaps under 1 eV in r²SCAN, it missed 66 measured coefficients by 20 μV/K in the median, and nine in ten by under 70. Our checks add no k-points between the lines that a note describes, so a value can occasionally be off by several times what they show, above all where many bands cross near an edge, as in a supercell."}, "notes": ["Each mass is that of one parabolic band with as many electrons and the same conductivity or Seebeck coefficient.", "The values without an axis are for grains of all orientations side by side.", "While one sign of carrier conducts, the coefficient depends on how the relaxation time changes with energy, and not on its length. The second set of values has scattering in proportion to the density of states, which in doped crystals missed measurements by more, nearly always falling short, and sometimes had the wrong sign.", "Doping only moves the Fermi level in the static crystal's bands, which is crude at 10²¹ per cm³. Phonon drag and polarons are left out, and whether the crystal can be so doped or so heated isn't calculated.", "The remaining notes are on the crystal's structure and ground state.", "r²SCAN puts Cu's and Ag's filled d levels too high, so such a compound's gap is typically 0.6 to 1.1 eV too narrow, and can close."], "caution": "Some of these results are doubtful; see the notes after them.", "structure": {"cell": {"a": 5.488, "c": 10.894}, "sites": [["Cu", "4m", 0, 0.5, 0.256], ["Cd", "1a", 0, 0, 0], ["Zn", "1b", 0.5, 0.5, 0.5], ["Sn", "1c", 0, 0, 0.5], ["Sn", "1d", 0.5, 0.5, 0], ["S", "4n", 0.2569, 0.2569, 0.142], ["S", "4n", 0.2558, 0.2558, 0.6303]], "relaxed_in": "r²SCAN", "starting_structure": "a calculated one from the Materials Project"}, "values": {"net_doping_per_cm3": [1e+18, 1e+19, 1e+20, 1e+21], "seebeck_coefficient_microvolt_per_K": {"300 K": [-263, -102, -29, null], "600 K": [-358, -175, -63, null], "900 K": [-419, -231, -101, null]}, "seebeck_coefficient_with_scattering_by_density_of_states_microvolt_per_K": {"300 K": [-212, -62, -4, null], "600 K": [-298, -118, -8, null], "900 K": [-350, -162, -19, null]}, "seebeck_coefficient_by_axis_microvolt_per_K": {"a": {"300 K": [-264, -103, -30, null], "600 K": [-358, -176, -64, null], "900 K": [-420, -233, -105, null]}, "c": {"300 K": [-262, -102, -29, null], "600 K": [-356, -174, -60, null], "900 K": [-416, -228, -93, null]}}, "conductivity_over_relaxation_time_1e18_per_ohm_m_s": {"300 K": [0.16, 1.4, 9.7, null], "600 K": [0.14, 1.3, 9.4, null], "900 K": [0.13, 1.2, 8.8, null]}, "conductivity_over_relaxation_time_by_axis_1e18_per_ohm_m_s": {"a": {"300 K": [0.15, 1.4, 9.6, null], "600 K": [0.14, 1.3, 9.3, null], "900 K": [0.12, 1.2, 8.7, null]}, "c": {"300 K": [0.17, 1.5, 10, null], "600 K": [0.15, 1.4, 9.7, null], "900 K": [0.13, 1.3, 9.0, null]}}, "undoped_seebeck_coefficient_microvolt_per_K": {"600 K": -566, "900 K": -362}, "undoped_seebeck_coefficient_with_scattering_by_density_of_states_microvolt_per_K": {"600 K": -930, "900 K": -610}, "undoped_seebeck_coefficient_by_axis_microvolt_per_K": {"a": {"600 K": -544, "900 K": -341}, "c": {"600 K": -607, "900 K": -404}}, "undoped_conductivity_over_relaxation_time_1e18_per_ohm_m_s": {"600 K": 9.6e-05, "900 K": 0.0068}, "undoped_conductivity_over_relaxation_time_by_axis_1e18_per_ohm_m_s": {"a": {"600 K": 9.4e-05, "900 K": 0.0067}, "c": {"600 K": 0.0001, "900 K": 0.0069}}, "undoped_carriers_of_each_sign_per_cm3": {"600 K": 550000000000000.0, "900 K": 4.4e+16}, "fermi_level_above_the_conduction_band_bottom_eV": {"300 K": [-0.01, 0.09, 0.36, null], "600 K": [-0.08, 0.06, 0.34, null], "900 K": [-0.18, 0.01, 0.31, null]}, "conductivity_mass_in_electron_masses": {"300 K": [0.18, 0.2, 0.29, null], "600 K": [0.2, 0.21, 0.3, null], "900 K": [0.22, 0.24, 0.32, null]}, "seebeck_mass_in_electron_masses": {"300 K": [0.16, 0.17, 0.21, null], "600 K": [0.17, 0.18, 0.23, null], "900 K": [0.19, 0.19, 0.26, null]}, "highest_power_factor_over_relaxation_time_1e10_W_per_m_K2_s": {"300 K": 1.6, "600 K": 5.6, "900 K": 13}, "doping_at_that_power_factor_per_cm3": {"300 K": 6e+18, "600 K": 2e+20, "900 K": 3e+20}, "seebeck_coefficient_at_that_power_factor_microvolt_per_K": {"300 K": -136, "600 K": -58, "900 K": -85}, "with_a_coefficient_of_at_least_100_microvolt_per_K": {"highest_power_factor_over_relaxation_time_1e10_W_per_m_K2_s": {"600 K": 4.2, "900 K": 8.9}, "doping_at_that_power_factor_per_cm3": {"600 K": 2e+19, "900 K": 1e+20}, "seebeck_coefficient_at_that_power_factor_microvolt_per_K": {"600 K": -135, "900 K": -101}}, "gap_of_these_bands_eV": 1.13}, "ground_state": {"method": "r²SCAN", "program": "dft", "energy_above_hull_meV_per_atom": 10, "magnetic_order": "none"}, "notes_on_the_results": {"notes": ["The bands are r²SCAN's, corrected by a fit to HSE06's own levels at 48 k-points. Near the edges the fit misses a point that is left out of it by about 8 meV, on average.", "The bands have a gap of 1.13 eV, against a gap of 0.29 eV in r²SCAN with spin–orbit coupling.", "Within 0.3 eV of their bottom, the conduction bands have minima at Γ (one valley).", "The sums count the calculated bands' states within 1.2 eV of the band edges, with BoltzTraP2's limit on the Fermi function's argument (fd._FD_XMAX) set to 60. For the second set, our script finds the mean squared velocity at each energy in bins of 0.005 meV, on up to eight randomly shifted k-meshes.", "BoltzTraP2 interpolated the bands from 663 k-points that symmetry leaves distinct, and misses further points near the edges by about 1 meV. The crystal's lattice planes lie up to 10.9 Å apart, so each k-point near a band edge was put on a line of 16 across the zone, at right angles to those planes. As a check, the sums were repeated with lines of half as many, and with a Fourier series that is smoother from one line to the next, each time with other random shifts. That changes the given tables of Seebeck coefficients and conductivities by 2% or less, with a coefficient's size taken as at least 86 μV/K and at most 500.", "The undoped values hang on the gap, and the coefficient above all on the assumption that electrons and holes have the same relaxation time. At 600 and 900 K they hold only for a perfect crystal, since a real one's defects can outnumber so few carriers. At 300 K so few carriers cross the gap that they aren't given.", "A null Seebeck coefficient at one doping is where the Fermi level would lie over 0.5 eV beyond the gap, which wasn't calculated.", "The highest power factor is sought among the dopings of 10¹⁷ to 10²¹ per cm³ that give the coefficient the carriers' own sign, and leave the Fermi level within 0.5 eV of the gap. At 600 and 900 K it is still rising at one of those limits. At 600 and 900 K its coefficient is under 100 μV/K in size, so the carriers' own conduction of heat would leave a poor thermoelectric."]}, "run_times": {"this_property": ["r²SCAN+SOC single point with band energies, 13 runs (16 atoms, 64 k-points): from 28 s (bands at 6 k-points) to 5.1 min (bands at 79 k-points) on 16 vCPUs, summing to 27 min.", "Gaussian-process model of a hybrid's correction to the bands, 4 runs: 3 to 4 s each on 4 vCPUs (AMD EPYC), summing to 13 s.", "HSE06+SOC single point with band energies, 6 runs (16 atoms, 18 k-points, light settings): from 3.0 min (bands at 6 k-points) to 5.6 min (bands at 9 k-points) on 32 vCPUs (AMD EPYC), summing to 27 min.", "BoltzTraP2, band interpolation and Boltzmann transport, 3 runs (16 atoms, 20 bands): from 22 s to 44 s (both of those: 663 irreducible k-points) on 4 vCPUs (AMD EPYC), summing to 92 s.", "BoltzTraP2, band interpolation and search for valleys (16 atoms, 20 bands, 196 irreducible k-points): 10 s on 4 vCPUs (AMD EPYC).", "Together these used 21 vCPU-hours."]}}